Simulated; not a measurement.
{"formula": "BaSrAg2Se2F2", "space_group": "P4mm", "property": "surface energy and band edges", "of": {"face": "(1 1 2)", "terminations": ["Sr, with Se at 0.16 Å beneath it as cut", "Ba, with Se at 0.20 Å beneath it as cut"]}, "method": {"name": "r²SCAN on a slab", "program": "dft"}, "notes": ["The cut breaks 5.9 Ag–Se (2.77 to 2.78 Å), 3.0 Ba–F (2.65 Å), 3.0 Ba–Se (3.37 Å), 3.0 Sr–F (2.50 Å) and 3.0 Sr–Se (3.34 Å) bonds per nm², besides 3.0 Ag–Ag (3.01 Å) contacts, for the two new faces together.", "The slab's two sides differ, so its energy and stress are their means, and any pair of numbers is in the order of the terminations.", "The slab is bare and stoichiometric. A learned potential (PET-OMat) chose its cut.", "The remaining notes are on the crystal's structure and ground state.", "r²SCAN puts Cu's and Ag's filled d levels too high, so such a compound's gap is typically 0.6 to 1.1 eV too narrow, and can close."], "caution": "Some of these results are doubtful; see the notes after them.", "structure": {"cell": {"a": 4.256, "c": 9.424}, "sites": [["Ag", "2c", 0.5, 0, 0], ["Ba", "1a", 0, 0, 0.3513], ["Sr", "1b", 0.5, 0.5, 0.6582], ["Se", "1a", 0, 0, 0.8124], ["Se", "1b", 0.5, 0.5, 0.1905], ["F", "2c", 0.5, 0, 0.5182]], "relaxed_in": "r²SCAN", "starting_structure": "a calculated one from the Open Quantum Materials Database", "slab": {"atoms": 56, "thickness_A": 17.8, "surface_cell": {"a": 6.02, "b": 11.18, "gamma": 90.0}}}, "values": {"mean_surface_energy_J_per_m2": null, "ionisation_energy_eV": null, "electron_affinity_eV": null}, "ground_state": {"method": "r²SCAN", "program": "dft", "energy_above_hull_meV_per_atom": 7, "magnetic_order": "none"}, "notes_on_the_results": {"notes": ["Those differ slightly, which adds to the error of any difference between the runs, and can by itself fail a check.", "As cut, the slab has an electric field inside, from a polar cut or from charge that passes between its sides, and it wasn't relaxed. Another termination of this face needn't have one. Such a field tilts a slab's levels, and makes its energy depend on its thickness. So its figures are unreliable, and none is given as a value."], "on_the_method": {"known_error": "None applies, since it gives no value."}}, "run_times": {"this_property": ["The learned potential PET-OMat, first guess at the structure, which DFT may not use (8 atoms): 10 s on 4 vCPUs (AMD EPYC).", "The learned potential PET-OMat, screening and relaxations of candidate slabs, 5 runs (at most 128 atoms): from 26 s (1 face) to 5.6 min (12 faces) on 16 vCPUs (AMD EPYC), summing to 9.8 min.", "r²SCAN single point, 9 runs: from 21 s (16 atoms, 567 k-points) to 2.2 min (48 atoms, 81 k-points, cell with vacuum) on 16 vCPUs (AMD EPYC), summing to 7.0 min.", "r²SCAN single point, 7 runs: from 12 s (8 atoms, 70 k-points) to 50 s (24 atoms, 15 k-points, cell with vacuum) on 4 vCPUs (AMD EPYC), summing to 2.6 min.", "r²SCAN relaxation in a fixed cell, 2 runs (8 k-points, cell with vacuum): 22 s (24 atoms, 6 steps) and 42 s (40 atoms, 7 steps) on 16 vCPUs (AMD EPYC).", "r²SCAN single point with band energies (40 atoms, 15 k-points, bands at 21 k-points, cell with vacuum): 58 s on 16 vCPUs (AMD EPYC).", "r²SCAN single point with band energies, 2 runs (8 atoms, bands at 1 k-point): 10 s (64 k-points) and 10 s (75 k-points) on 4 vCPUs (AMD EPYC).", "HSE06 single point (8 atoms, 64 k-points): 14 s on 16 vCPUs (AMD EPYC).", "HSE06 single point (24 atoms, 6 k-points, cell with vacuum): 59 s on 16 vCPUs (AMD EPYC).", "r²SCAN single point, 4 runs (cell with vacuum): from 79 s (32 atoms, 81 k-points) to 3.9 min (48 atoms, 81 k-points) on 16 vCPUs (AMD EPYC), summing to 10 min.", "r²SCAN relaxation in a fixed cell, 3 runs (cell with vacuum): from 1.7 min (32 atoms, 9 k-points, 4 steps) to 12 min (48 atoms, 36 k-points, 4 steps) on 16 vCPUs (AMD EPYC), summing to 16 min.", "r²SCAN single point with band energies (48 atoms, 81 k-points, bands at 10 k-points, cell with vacuum): 5.1 min on 16 vCPUs (AMD EPYC).", "Together these used 14 vCPU-hours.", "These runs were for 7 cuts of its faces together."]}}